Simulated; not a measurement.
{"series": "Fluorite oxides with 4 Al on cation sites and 2 anion vacancies, in a cell of 32 formula units, as a (001) film at 0% strain", "what_changes": "the host", "about": "These values are gathered from the members' own records, and the series may have further members that aren't given here. A pair of members is compared in the methods that have both. The methods disagree on it if two put it in opposite orders, each by more than any stated margin, and it's otherwise too close to tell if one is within that margin. Signs are counted likewise. A percentage is null where the mean size is within the margin. Agreement between methods doesn't show that they're right.", "quantities": [{"quantity": "the monoclinic (P2₁/c) phase's energy over that of the polar phase in the film's named orientation, in meV per formula unit", "methods_and_checks": ["DFT, from structures that the learned potential PET-MAD proposed. Each semilocal functional has its own relaxations, and any other method is a single point on those of r²SCAN+rVV10. A film is a bulk cell, strained from its own composition's stress-free polar phase. This phase takes its lowest orientation on that plane in r²SCAN+rVV10, while the polar one that it's set against isn't turned. The other methods mostly keep that orientation, which needn't be their lowest. The nearest checks against measurements follow, for r²SCAN+rVV10. The tetragonal phase's energy over the monoclinic's at 0 K, against the heats of that change in hot HfO2 and ZrO2: 28% too high on 2 values (mark 30%); the change is 98% off. This missed our marks. Whether the dopants with which one lab found a high remanent polarisation (Y, La, Sr, Ba, Nd, Sm and Er) favour polar over monoclinic HfO2, at 6.25%, more than those with a low one (Al, Ga, In, Mg, Co and Ni): 42 of 42 pairs go the right way. This met our marks. The order within either group wasn't tested. Which way HfO2's phases move with more Y, Sr, Ba, Mg or Ce, against experiment: 5 of 6 go the right way. This met our marks. The wrong one is Mg's."], "members": [{"member": "Hf0.5Zr0.5O2", "note": "The polar phase isn't kept in r²SCAN and LDA. Its own record lists a doubt. Of two searches for the stress-free polar phase, before any neutral vacancy was added, the less distorted cell was kept, which lay 25% of the way to another phase or variant. The other, at 27%, was 28 meV per formula unit lower in r²SCAN+rVV10.", "r²SCAN+rVV10": -52.2, "PBEsol": -66.0, "HSE06": -71.8}, {"member": "HfO2", "note": "Its own record lists a doubt. Of two searches for the stress-free polar phase, before any neutral vacancy was added, the less distorted cell was kept, which lay 17% of the way to another phase or variant. The other, at 26%, was 27 meV per formula unit lower in r²SCAN+rVV10.", "r²SCAN+rVV10": -49.7, "r²SCAN": -50.4, "PBEsol": -61.4, "LDA": -59.8, "HSE06": -57.4}, {"member": "ZrO2", "note": "No value, as the polar phase distorted past our own limits for counting it as that phase, or changed its variant."}], "agreement": {"margin": 2.0, "all methods": {"on_each_member's_sign": {"agree": 2, "disagree": 0}, "on_each_pair's_order": {"agree": 1, "disagree": 0}}, "PBEsol against r²SCAN+rVV10": {"on_each_member's_sign": {"agree": 2, "disagree": 0}, "on_each_pair's_order": {"agree": 1, "disagree": 0}, "mean_difference": -12.7, "mean_absolute_difference_as_percent_of_the_mean_size": 25.0, "mean_absolute_difference_in_changes_between_members_as_percent_of_their_mean_size": 84.0}, "HSE06 against r²SCAN+rVV10": {"on_each_member's_sign": {"agree": 2, "disagree": 0}, "on_each_pair's_order": {"agree": 1, "disagree": 0}, "mean_difference": -13.6, "mean_absolute_difference_as_percent_of_the_mean_size": 26.8, "mean_absolute_difference_in_changes_between_members_as_percent_of_their_mean_size": 476.0}}}, {"quantity": "the tetragonal (P4₂/nmc) phase's energy over that of the polar phase in the film's named orientation, in meV per formula unit", "methods_and_checks": ["DFT, from structures that the learned potential PET-MAD proposed. Each semilocal functional has its own relaxations, and any other method is a single point on those of r²SCAN+rVV10. A film is a bulk cell, strained from its own composition's stress-free polar phase. This phase takes its lowest orientation on that plane in r²SCAN+rVV10, while the polar one that it's set against isn't turned. The other methods mostly keep that orientation, which needn't be their lowest. The nearest checks against measurements follow, for r²SCAN+rVV10. The tetragonal phase's energy over the monoclinic's at 0 K, against the heats of that change in hot HfO2 and ZrO2: 28% too high on 2 values (mark 30%); the change is 98% off. This missed our marks. Whether the dopants with which one lab found a high remanent polarisation (Y, La, Sr, Ba, Nd, Sm and Er) favour polar over monoclinic HfO2, at 6.25%, more than those with a low one (Al, Ga, In, Mg, Co and Ni): 42 of 42 pairs go the right way. This met our marks. The order within either group wasn't tested. Which way HfO2's phases move with more Y, Sr, Ba, Mg or Ce, against experiment: 5 of 6 go the right way. This met our marks. The wrong one is Mg's."], "members": [{"member": "Hf0.5Zr0.5O2", "note": "The polar phase isn't kept in r²SCAN and LDA. Its own record lists a doubt. Of two searches for the stress-free polar phase, before any neutral vacancy was added, the less distorted cell was kept, which lay 25% of the way to another phase or variant. The other, at 27%, was 28 meV per formula unit lower in r²SCAN+rVV10. The cell that is listed as tetragonal is so only on average. It has distorted with the cell's own period, and only 38% of the Hf and Zr that could have eight bonds keep them. An undistorted tetragonal phase would lie higher.", "r²SCAN+rVV10": -50.7, "PBEsol": -45.8, "HSE06": -51.4}, {"member": "HfO2", "note": "Its own record lists a doubt. Of two searches for the stress-free polar phase, before any neutral vacancy was added, the less distorted cell was kept, which lay 17% of the way to another phase or variant. The other, at 26%, was 27 meV per formula unit lower in r²SCAN+rVV10. The cell that is listed as tetragonal is so only on average. It has distorted with the cell's own period, and only 38% of the Hf and Zr that could have eight bonds keep them. An undistorted tetragonal phase would lie higher.", "r²SCAN+rVV10": -41.1, "r²SCAN": -40.0, "PBEsol": -40.1, "LDA": -45.3, "HSE06": -45.8}, {"member": "ZrO2", "note": "No value, as the polar phase distorted past our own limits for counting it as that phase, or changed its variant."}], "agreement": {"margin": 2.0, "all methods": {"on_each_member's_sign": {"agree": 2, "disagree": 0}, "on_each_pair's_order": {"agree": 1, "disagree": 0}}, "PBEsol against r²SCAN+rVV10": {"on_each_member's_sign": {"agree": 2, "disagree": 0}, "on_each_pair's_order": {"agree": 1, "disagree": 0}, "mean_difference": 2.95, "mean_absolute_difference_as_percent_of_the_mean_size": 6.4, "mean_absolute_difference_in_changes_between_members_as_percent_of_their_mean_size": 40.6}, "HSE06 against r²SCAN+rVV10": {"on_each_member's_sign": {"agree": 2, "disagree": 0}, "on_each_pair's_order": {"agree": 1, "disagree": 0}, "mean_difference": -2.7, "mean_absolute_difference_as_percent_of_the_mean_size": 5.9, "mean_absolute_difference_in_changes_between_members_as_percent_of_their_mean_size": 41.7}}}, {"quantity": "the best-oriented polar phase's energy over that of the polar phase in the film's named orientation, in meV per formula unit", "methods_and_checks": ["DFT, from structures that the learned potential PET-MAD proposed. Each semilocal functional has its own relaxations, and any other method is a single point on those of r²SCAN+rVV10. A film is a bulk cell, strained from its own composition's stress-free polar phase. This phase takes its lowest orientation on that plane in r²SCAN+rVV10, while the polar one that it's set against isn't turned. The other methods mostly keep that orientation, which needn't be their lowest. The nearest checks against measurements follow, for r²SCAN+rVV10. The tetragonal phase's energy over the monoclinic's at 0 K, against the heats of that change in hot HfO2 and ZrO2: 28% too high on 2 values (mark 30%); the change is 98% off. This missed our marks. Whether the dopants with which one lab found a high remanent polarisation (Y, La, Sr, Ba, Nd, Sm and Er) favour polar over monoclinic HfO2, at 6.25%, more than those with a low one (Al, Ga, In, Mg, Co and Ni): 42 of 42 pairs go the right way. This met our marks. The order within either group wasn't tested. Which way HfO2's phases move with more Y, Sr, Ba, Mg or Ce, against experiment: 5 of 6 go the right way. This met our marks. The wrong one is Mg's."], "members": [{"member": "Hf0.5Zr0.5O2", "note": "The polar phase isn't kept in r²SCAN and LDA. Its own record lists a doubt. Of two searches for the stress-free polar phase, before any neutral vacancy was added, the less distorted cell was kept, which lay 25% of the way to another phase or variant. The other, at 27%, was 28 meV per formula unit lower in r²SCAN+rVV10. The cell that is listed as the best-oriented polar phase is strongly distorted, and lies 25% of the way to the tetragonal phase.", "r²SCAN+rVV10": 0.0, "PBEsol": 0.0, "HSE06": 0.0}, {"member": "HfO2", "note": "Its own record lists a doubt. Of two searches for the stress-free polar phase, before any neutral vacancy was added, the less distorted cell was kept, which lay 17% of the way to another phase or variant. The other, at 26%, was 27 meV per formula unit lower in r²SCAN+rVV10.", "r²SCAN+rVV10": 0.0, "r²SCAN": 0.0, "PBEsol": 0.0, "LDA": 0.0, "HSE06": 0.0}, {"member": "ZrO2", "note": "No value, as the polar phase distorted past our own limits for counting it as that phase, or changed its variant."}], "agreement": {"margin": 2.0, "all methods": {"on_each_member's_sign": {"agree": 0, "disagree": 0, "too_close_to_tell": 2}, "on_each_pair's_order": {"agree": 0, "disagree": 0, "too_close_to_tell": 1}}, "PBEsol against r²SCAN+rVV10": {"on_each_member's_sign": {"agree": 0, "disagree": 0, "too_close_to_tell": 2}, "on_each_pair's_order": {"agree": 0, "disagree": 0, "too_close_to_tell": 1}, "mean_difference": 0.0, "mean_absolute_difference_as_percent_of_the_mean_size": null, "mean_absolute_difference_in_changes_between_members_as_percent_of_their_mean_size": null}, "HSE06 against r²SCAN+rVV10": {"on_each_member's_sign": {"agree": 0, "disagree": 0, "too_close_to_tell": 2}, "on_each_pair's_order": {"agree": 0, "disagree": 0, "too_close_to_tell": 1}, "mean_difference": 0.0, "mean_absolute_difference_as_percent_of_the_mean_size": null, "mean_absolute_difference_in_changes_between_members_as_percent_of_their_mean_size": null}}}, {"quantity": "the polar phase's gap, in eV", "methods_and_checks": ["DFT, from structures that the learned potential PET-MAD proposed. Each semilocal functional has its own relaxations, and any other method is a single point on those of r²SCAN+rVV10. A film is a bulk cell, strained from its own composition's stress-free polar phase. The gap counts a defect's level. The nearest checks against measurements follow. The HSE06 gap, against a film of Hf0.5Zr0.5O2: 6% too high on 1 value (mark 10%). This met our marks."], "members": [{"member": "Hf0.5Zr0.5O2", "note": "The polar phase isn't kept in r²SCAN and LDA. Its own record lists a doubt. Of two searches for the stress-free polar phase, before any neutral vacancy was added, the less distorted cell was kept, which lay 25% of the way to another phase or variant. The other, at 27%, was 28 meV per formula unit lower in r²SCAN+rVV10.", "r²SCAN+rVV10": 3.81, "PBEsol": 3.36, "HSE06": 4.92}, {"member": "HfO2", "note": "Its own record lists a doubt. Of two searches for the stress-free polar phase, before any neutral vacancy was added, the less distorted cell was kept, which lay 17% of the way to another phase or variant. The other, at 26%, was 27 meV per formula unit lower in r²SCAN+rVV10.", "r²SCAN+rVV10": 4.34, "r²SCAN": 4.42, "PBEsol": 3.86, "LDA": 3.81, "HSE06": 5.5}, {"member": "ZrO2", "note": "No value, as the polar phase distorted past our own limits for counting it as that phase, or changed its variant."}], "agreement": {"margin": 0.03, "all methods": {"on_each_member's_sign": {"agree": 2, "disagree": 0}, "on_each_pair's_order": {"agree": 1, "disagree": 0}}, "PBEsol against r²SCAN+rVV10": {"on_each_member's_sign": {"agree": 2, "disagree": 0}, "on_each_pair's_order": {"agree": 1, "disagree": 0}, "mean_difference": -0.465, "mean_absolute_difference_as_percent_of_the_mean_size": 11.4, "mean_absolute_difference_in_changes_between_members_as_percent_of_their_mean_size": 5.7}, "HSE06 against r²SCAN+rVV10": {"on_each_member's_sign": {"agree": 2, "disagree": 0}, "on_each_pair's_order": {"agree": 1, "disagree": 0}, "mean_difference": 1.14, "mean_absolute_difference_as_percent_of_the_mean_size": 27.9, "mean_absolute_difference_in_changes_between_members_as_percent_of_their_mean_size": 9.4}}}]}